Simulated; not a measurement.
{"formula": "La2Ir4Ge3Sb", "space_group": "P-4m2", "property": "Mössbauer parameters", "of": {"nucleus": "121Sb"}, "method": {"name": "r²SCAN", "program": "dft", "known_error": "In our tests its isomer shifts missed 16 measured ones by 0.5 mm/s on average, and its quadrupole couplings missed 83 measured ones of various elements, three of them Sb's, by 10% in the median."}, "notes": ["The parameters are for atoms at rest. Velocities are for the γ ray of 37.13 keV. The coupling is eQVzz, for the ground level's tabulated quadrupole moment Q of −543 mb (Stone, IAEA, INDC(NDS)-0833, 2021).", "The isomer shift is against InSb, from the density at the nucleus by a straight line that is fitted to the measured shifts of 16 sites. In our tests that line put InSb itself at +0.47 mm/s, and not at zero. How well it ranks similar crystals hasn't been tested.", "Spin–orbit coupling is left out, which can move the gradients at and beside Ir and Sb. In our tests it moved some heavy elements' by next to nothing, and Bi's in Bi₂Se₃ by over half."], "structure": {"cell": {"a": 4.346, "c": 10.292}, "sites": [["La", "2g", 0, 0.5, 0.2482], ["Ir", "1a", 0, 0, 0], ["Ir", "1b", 0.5, 0.5, 0], ["Ir", "2g", 0, 0.5, 0.6341], ["Ge", "1c", 0.5, 0.5, 0.5], ["Ge", "2g", 0, 0.5, 0.8736], ["Sb", "1d", 0, 0, 0.5]], "relaxed_in": "r²SCAN", "starting_structure": "a calculated one from the Alexandria database"}, "values": {"sites": {"Sb": {"isomer_shift_mm_per_s": 2.29, "quadrupole_coupling_mm_per_s": 5.42, "Vzz_1e21_V_per_m2": -12.4, "asymmetry": 0, "Vzz_axis": "along c"}}}, "ground_state": {"method": "r²SCAN", "program": "dft", "energy_above_hull_meV_per_atom": 20, "magnetic_order": "none"}, "notes_on_the_results": {"notes": ["By Löwdin's projections, Sb's valence shell holds 1.46 s and 3.26 p electrons, of which the p orbital along the axis of Vzz holds 1.18 electrons, and the two across it 1.04 each on average. These counts move charge from anions to cations, so they compare only between sites with like neighbours, and to about 0.03 electron. In our tests an imbalance of under 0.2 electron followed the gradient poorly. In a few test crystals an s electron was worth about −19 mm/s of shift, and a p electron +1."]}, "run_times": {"this_property": ["r²SCAN single point with electric field gradients (10 atoms, 2,000 k-points): 25 s on 16 vCPUs (AMD EPYC).", "r²SCAN single point with electric field gradients (10 atoms, 968 k-points): 74 s on 4 vCPUs (AMD EPYC).", "r²SCAN single point (10 atoms, 432 k-points): 41 s on 4 vCPUs (AMD EPYC).", "Together these used 14 vCPU-minutes."]}}